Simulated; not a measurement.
{"formula": "PbHfO3", "space_group": "Pbam", "property": "the elastic constants, and the bulk, shear and Young's moduli", "method": {"name": "small strains, starting from the crystal as relaxed in BLYP", "program": "our DFT code", "run_in": "BLYP", "as_run": ["Our DFT code strained the relaxed crystal, in BLYP."], "in_general": "The cell is strained slightly along each independent direction, its atoms are relaxed, and the elastic constants are read from the stresses, in the ground state's own method and magnetic order. The moduli are Hill's means for a dense polycrystal at 0 K. They say how a perfect crystal gives at first, and nothing of when it yields or breaks. Our DFT code, VASP or ABINIT gives the forces and stresses, and our own scripts fit the constants to them. Outside our DFT code they also relax the atoms, and they correct VASP's stress for its cutoff."}, "notes": ["Our DFT code strained the relaxed crystal, in BLYP."], "structure": {"cell": {"a": 6.004, "b": 11.927, "c": 8.35}, "sites": [["Pb", "4g", 0.2005, 0.1322, 0], ["Pb", "4h", 0.1934, 0.1267, 0.5], ["Hf", "8i", 0.2393, 0.3771, 0.2502], ["O", "4e", 0, 0, 0.2901], ["O", "4f", 0, 0.5, 0.268], ["O", "4g", 0.2104, 0.9, 0], ["O", "4h", 0.2305, 0.8473, 0.5], ["O", "8i", 0.0257, 0.2414, 0.223]], "relaxed_in": "BLYP", "starting_structure": "a measured one from the Crystallography Open Database"}, "values": {"bulk_modulus_in_GPa": 104, "shear_modulus_in_GPa": 65, "Young's_modulus_in_GPa": 162}, "notes_on_the_results": {"notes": ["Elastic constants in GPa (atoms relaxed under strains of about 1%, x along a and y in the plane of a and b): C₁₁ = 154, C₁₂ = 53.8, C₁₃ = 49.8, C₂₂ = 225, C₂₃ = 76.7, C₃₃ = 221, C₄₄ = 69.7, C₅₅ = 52.1, C₆₆ = 68.4.", "A polycrystal, by Hill's mean: bulk modulus 104 GPa, shear modulus 65.2 GPa, Young's modulus 162 GPa, Poisson's ratio 0.24."]}, "run_times": {"this_calculation": ["Our DFT code, BLYP relaxation in a fixed cell for the elastic constants, 7 runs (40 atoms, 36 k-points): from 27 s (3 steps) to 3.6 min (8 steps) on 16 vCPUs, summing to 14 min."]}}